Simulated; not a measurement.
{"molecule": "BMe", "what": "How methylboron ionises, takes up an electron and breaks into ions, in the gas", "formula": "CH3B", "ligands": {"Me": "methyl"}, "about": "Each species is calculated as one molecule in vacuum, in its lowest form found. Molecules are chosen to fill series, and some have never been made.", "series": ["The ions of MMe, in the gas", "The ions of BX, in the gas", "The ions of BHₙMe, in the gas", "The ions of BMeₙ, in the gas", "The ions of BMeFₙ, in the gas", "The ions of BMeClₙ, in the gas", "The ions of BMeBrₙ, in the gas", "The ions of BMeIₙ, in the gas", "The ions of BMe(NH2)ₙ, in the gas", "The ions of BMe(NMe2)ₙ, in the gas", "The ions of BMe(OH)ₙ, in the gas", "The ions of BMe(OMe)ₙ, in the gas", "Ions by the loss of Me from MMe, in the gas", "Ions by the loss of X from BX, in the gas", "Ions by the loss of Me from BHₙMe, in the gas", "Ions by the loss of Me from BMeₙ, in the gas", "Ions by the loss of Me from BMeFₙ, in the gas", "Ions by the loss of Me from BMeClₙ, in the gas", "Ions by the loss of Me from BMeBrₙ, in the gas", "Ions by the loss of Me from BMeIₙ, in the gas", "Ions by the loss of Me from BMe(NH2)ₙ, in the gas", "Ions by the loss of Me from BMe(NMe2)ₙ, in the gas", "Ions by the loss of Me from BMe(OH)ₙ, in the gas", "Ions by the loss of Me from BMe(OMe)ₙ, in the gas"], "method": {"program": "PySCF 2.15.1, with density fitting. Our own code converges most of its orbitals, by direct minimisation, moves the atoms, and does some of its sums in a faster order.", "structures": "Relaxed in ωB97X-D3(BJ) and def2-TZVP (def2-SVP on C and H past 12 atoms), with core potentials beyond Kr, and with diffuse s and p functions for an anion. Differences of its forces gave the harmonic vibrations. Hirshfeld's charges and spins rest on spherical, spin-restricted Hartree–Fock atoms in their ground configurations, with fractional fillings.", "search": "A neutral's shapes, conformers and spins were searched with the learned potential OrbMol-v2, and then with DFT. Each ion was relaxed in its likely spins, first in def2-SVP, from the neutral's structure, from forms that the potential proposed and, with up to 8 atoms, from stretched and bent ones. It's the lowest form that any start reached, even if its bonds changed. Other isomers weren't searched for, and may lie lower.", "energies": "Differences of single points on those structures, with all electrons and scalar relativity (X2C), in x2c-TZVPPall with diffuse s, p and d functions (on H, x2c-TZVPall with a diffuse s). Each electronic state is the lowest found in ωB97X-D3(BJ), and the other methods start from it. Open shells are unrestricted, and so is a singlet where that was found to lower it. The main method is ωB97M-V, whose VV10 term is added after convergence, and B2GP-PLYP is a double hybrid. Each species has the spin that is lowest in ωB97M-V, unless all three other functionals put another lower. PBE0, and r²SCAN more so, tend to spread a hole or an extra electron too widely, which makes such ions too stable. An anion counts only if it holds its electron, in ωB97M-V and at its own structure, since the energy of one that doesn't depends on the basis.", "CCSD(T)": "On BHandHLYP's determinant of the same state, in x2c-QZVPPall with diffuse s to f functions (on H, x2c-TZVPPall with diffuse s and p). The empty orbitals are cut to the natural ones with fillings over about 10⁻⁴, and MP2 adds the rest. The valence is correlated, with the outer core of groups 1 to 12 and the filled d shell of groups 13 and 14. It isn't extrapolated to a complete basis.", "shared_terms": "Every method's value includes the same spin–orbit shift, from two-component X2C with Boettger's screening, in a split-valence basis, with 30% exact and 70% non-collinear Slater exchange, whose spin part is scaled where a transition metal's spin would otherwise change. In tests that scaling itself lowered a state by up to 0.14 eV (2% of an ionisation energy), and which states had it isn't recorded. The shift can also miss much of a degenerate level's lowering, which matters most in small radicals of heavy metals. Adiabatic values and thresholds are for 0 K, with the same unscaled zero-point energies. Vertical ones have none. An affinity is positive where the anion lies below the neutral.", "neutrals_whose_search_was_refined_in_PBE0-D3(BJ)_in_dft": ["BMe", "CH3"]}, "checks_against_measurements": ["On 58 measured vertical ionisation energies of main-group molecules (all closed-shell, and mostly halides, hydrides and organics), ωB97M-V is off by a mean of 0.14 eV (1.3%), which passes the limit of 3% that was set beforehand, as do its trends. Its mean signed error is -0.7%, and its largest is 0.64 eV. Its differences between related molecules are 8% off, and 123 of the 123 that are clearly not zero have the right sign. The other methods' mean errors are PBE0-D3(BJ) 2.6% on 58, r²SCAN-D4 3.9% on 58, B2GP-PLYP-D3(BJ) 1.5% on 58, CCSD(T) 0.8% on 57.", "On 34 measured adiabatic ionisation energies of main-group molecules (mostly small hydrides, halides and alkyls, and none of Ga, In, Sn or Zn), ωB97M-V is off by a mean of 0.16 eV (1.6%), which passes the limit of 3% that was set beforehand, as do its trends. Its mean signed error is -1.5%, and its largest is 0.49 eV. Its differences between related molecules are 6% off, and 62 of the 63 that are clearly not zero have the right sign. The other methods' mean errors are PBE0-D3(BJ) 2.0% on 52, r²SCAN-D4 2.6% on 52, B2GP-PLYP-D3(BJ) 1.4% on 52, CCSD(T) 0.7% on 52. Cases that ωB97M-V was probably fitted to don't count for it.", "On 16 measured thresholds of dissociative ionisation (of halomethanes, three hydrides and three carbonyls), ωB97M-V is off by a mean of 0.25 eV (2.1%), which passes the limit of 3% that was set beforehand, as do its trends. It had no case like this one, so this counts as unchecked.", "Vertical affinities and the other thresholds have no check of their own."], "check_of_the_search": "120 of these molecules, of up to 25 atoms, were drawn at random and calculated again from other starts, with twice the search. Of 63 main-group ones, 59 kept their ionisation energies and adiabatic affinity within 0.05 eV (about 0.5% of an ionisation energy), and in 1 a value changed by over 0.2 eV or only one search found the ion. Of 57 with a transition metal, 54 kept their ionisation energies and adiabatic affinity within 0.05 eV (about 0.5% of an ionisation energy), and in none a value changed by over 0.2 eV or only one search found the ion.", "check_in_a_second_code": "Psi4 1.11 repeated ωB97M-V's single points for 56 small molecules drawn at random, from its own first guess and with no search for the electronic state. Of 99 adiabatic ionisation energies and affinities, 88 agree within 0.02 eV (about 0.2% of an ionisation energy, or 1% of an affinity), and 9 differ by over 0.1 eV. In 8 of those Psi4's total energies are the higher, as they would be if it stopped in a higher state. The median difference is 0.3 meV. ", "ionisation": {"vertical_ionisation_energy": {"eV": {"ωB97M-V": 8.85, "PBE0-D3(BJ)": 8.6, "r²SCAN-D4": 8.42, "B2GP-PLYP-D3(BJ)": 8.67, "CCSD(T)": 8.91}, "agreement": "They agree on its sign, and span 0.49 eV (6% of ωB97M-V's).", "of_which_eV": {"spin–orbit": 0.0}}, "adiabatic_ionisation_energy": {"eV": {"ωB97M-V": 8.79, "PBE0-D3(BJ)": 8.53, "r²SCAN-D4": 8.35, "B2GP-PLYP-D3(BJ)": 8.61, "CCSD(T)": 8.87}, "agreement": "They agree on its sign, and span 0.52 eV (6% of ωB97M-V's).", "of_which_eV": {"zero-point": 0.0, "spin–orbit": 0.0}}, "the_ion's_relaxation_from_the_neutral's_structure_in_ωB97M-V_eV": -0.06, "the_orbital_that_is_emptied_in_ωB97M-V": {"percent_on": {"B 2s": 43, "B 2p": 38, "C 2p": 7, "H 1s": 4, "beyond the free atoms' filled and partly filled shells": 6}, "rms_radius_Å": 1.4, "without_that_electron_it_is_a": "doublet"}}, "attachment": {"notes": ["At the neutral's structure, BMe⁻ isn't bound in these calculations, so no vertical affinity is given.", "No form of BMe⁻ was found that holds its electron and lies less than 1 eV above BMe, in ωB97X-D3(BJ) and without zero-point energy.", "With its dipole of 2.8 D in ωB97M-V, the neutral may hold an electron very weakly at its own structure, farther out than these bases reach."]}, "breaking": {"a_threshold_is": "The least energy that an electron has to bring, for two parts at rest in their lowest forms. An ion can appear later than that, since no barrier or rate of breaking is calculated, and attachment happens only at the molecule's resonances, which aren't calculated either. A negative threshold means that the step gives out energy. To break a bond into neutrals or an ion pair, an electron usually has to excite the molecule first, which can take several eV more than the energy given. Only the breaks that are listed were calculated, and another, such as one within a ligand or the loss of H2 or HX, may need less.", "breaks": [{"parts": [{"species": "B", "name": "boron atom", "spins": {"B": "doublet", "B⁺": "singlet", "B⁻": "triplet"}, "in_ωB97M-V_eV": {"adiabatic ionisation energy": 8.25, "adiabatic electron affinity": 0.32}}, {"species": "CH3", "name": "methyl radical", "spins": {"CH3": "doublet", "CH3⁺": "singlet", "CH3⁻": "singlet"}, "in_ωB97M-V_eV": {"adiabatic ionisation energy": 9.74, "adiabatic electron affinity": 0.05}}], "thresholds": [{"bond dissociation energy at 0 K": "BMe → B + CH3", "eV": {"ωB97M-V": 4.05, "PBE0-D3(BJ)": 3.92, "r²SCAN-D4": 3.73, "B2GP-PLYP-D3(BJ)": 3.84, "CCSD(T)": 3.88}, "agreement": "They agree on its sign, and span 0.32 eV (8% of ωB97M-V's).", "of_which_eV": {"zero-point": -0.15, "spin–orbit": 0.0}}, {"dissociative ionisation": "e⁻ + BMe → B⁺ + CH3 + 2 e⁻", "eV": {"ωB97M-V": 12.3, "PBE0-D3(BJ)": 12.56, "r²SCAN-D4": 12.49, "B2GP-PLYP-D3(BJ)": 12.3, "CCSD(T)": 12.12}, "agreement": "They agree on its sign, and span 0.44 eV (4% of ωB97M-V's).", "of_which_eV": {"zero-point": -0.15, "spin–orbit": 0.0}, "dissociation_energy_of_BMe⁺_into_these_in_ωB97M-V_eV": 3.51}, {"dissociative ionisation": "e⁻ + BMe → B + CH3⁺ + 2 e⁻", "eV": {"ωB97M-V": 13.79, "PBE0-D3(BJ)": 13.91, "r²SCAN-D4": 13.88, "B2GP-PLYP-D3(BJ)": 13.61, "CCSD(T)": 13.69}, "agreement": "They agree on its sign, and span 0.30 eV (2% of ωB97M-V's).", "of_which_eV": {"zero-point": -0.1, "spin–orbit": 0.0}, "dissociation_energy_of_BMe⁺_into_these_in_ωB97M-V_eV": 5.0}, {"dissociative attachment": "e⁻ + BMe → B⁻ + CH3", "eV": {"ωB97M-V": 3.73, "PBE0-D3(BJ)": 3.45, "r²SCAN-D4": 3.15, "B2GP-PLYP-D3(BJ)": 3.61, "CCSD(T)": 3.63}, "agreement": "They agree on its sign, and span 0.58 eV (16% of ωB97M-V's).", "of_which_eV": {"zero-point": -0.15, "spin–orbit": 0.0}}, {"dissociative attachment": "e⁻ + BMe → B + CH3⁻", "eV": {"ωB97M-V": 4.0, "PBE0-D3(BJ)": 3.99, "r²SCAN-D4": 3.86, "B2GP-PLYP-D3(BJ)": 3.88, "CCSD(T)": 3.83}, "agreement": "They agree on its sign, and span 0.17 eV (4% of ωB97M-V's).", "of_which_eV": {"zero-point": -0.18, "spin–orbit": 0.0}}, {"ion pair": "e⁻ + BMe → B⁺ + CH3⁻ + e⁻", "eV": {"ωB97M-V": 12.25, "PBE0-D3(BJ)": 12.63, "r²SCAN-D4": 12.62, "B2GP-PLYP-D3(BJ)": 12.35, "CCSD(T)": 12.06}, "agreement": "They agree on its sign, and span 0.57 eV (5% of ωB97M-V's).", "of_which_eV": {"zero-point": -0.18, "spin–orbit": 0.0}}]}], "notes": ["In ωB97M-V the lowest dissociative ionisation here is e⁻ + BMe → B⁺ + CH3 + 2 e⁻, at 12.30 eV. It's the lowest in the other methods too.", "In ωB97M-V the lowest dissociative attachment here is e⁻ + BMe → B⁻ + CH3, at 3.73 eV. It's the lowest in the other methods too."]}, "structures": [{"species": "BMe", "spin": "singlet", "in_ωB97X-D3(BJ)": {"parts": [{"part": "B", "count": 1, "Hirshfeld_charge_e": 0.0}, {"part": "Me", "count": 1, "distances_Å": {"B–C": 1.538}, "Hirshfeld_charge_e": 0.0}], "zero_point_energy_eV": 0.958, "harmonic_wavenumbers_cm⁻¹": "557 558 964 1309 1408 1408 3022 3113 3113", "atoms_Å": "B 0.000 0.000 0.000; C -0.442 0.897 -1.169; H -1.424 1.336 -0.953; H -0.509 0.305 -2.091; H 0.286 1.705 -1.316"}}, {"species": "BMe⁺", "spin": "doublet", "⟨S²⟩_in_ωB97M-V": 0.75, "starts_relaxed": {"by the learned potential": 10, "by DFT": 3}, "in_ωB97X-D3(BJ)": {"parts": [{"part": "B", "count": 1, "Hirshfeld_charge_e": 0.67, "Hirshfeld_spin": 0.86}, {"part": "Me", "count": 1, "distances_Å": {"B–C": 1.483}, "Hirshfeld_charge_e": 0.33, "Hirshfeld_spin": 0.14}], "zero_point_energy_eV": 0.956, "harmonic_wavenumbers_cm⁻¹": "618 619 1081 1262 1337 1337 2992 3083 3084", "atoms_Å": "B 0.000 0.000 0.000; C -0.427 0.867 -1.125; H -1.415 1.293 -0.888; H -0.485 0.252 -2.038; H 0.316 1.670 -1.253"}}], "run_times": ["ωB97X-D3(BJ) relaxations of a neutral species, with its vibrations, and its single points in four functionals and with spin–orbit coupling, and its ions at that structure, its Hartree–Fock orbitals and its dipole in small fields, in PySCF, 3 runs (1 to 5 atoms): 18 to 78 s each on 4 vCPUs (AMD EPYC).", "CCSD(T) in a quadruple-zeta basis, in PySCF, 8 runs (1 to 5 atoms): 6 to 14 s each on 4 vCPUs (AMD EPYC).", "search over the ions' shapes, conformers and spins, with the learned potential OrbMol-v2, 2 runs (4 to 5 atoms): 14 to 24 s each on 4 vCPUs (AMD EPYC).", "ωB97X-D3(BJ) relaxations of a cation, with its vibrations, and its single points in four functionals and with spin–orbit coupling, in PySCF, 3 runs (1 to 5 atoms): 7 to 50 s each on 4 vCPUs (AMD EPYC).", "ωB97X-D3(BJ) relaxations of an anion, in PySCF (5 atoms): 32 s on 4 vCPUs (AMD EPYC).", "ωB97X-D3(BJ) relaxations of an anion, with its vibrations, and its single points in four functionals and with spin–orbit coupling, in PySCF, 2 runs (1 to 4 atoms): 12 to 29 s each on 4 vCPUs (AMD EPYC)."]}